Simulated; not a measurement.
{"formula": "CdIn2GeAs4", "space_group": "I-42m", "property": "shifts of the vibrations at Γ with pressure", "method": {"name": "harmonic modes at Γ, from force constants by displacements in r²SCAN+rVV10, in cells with 1% less and more volume, with the shape and atoms relaxed", "program": "The DFT code, with our own scripts for the modes and their slopes", "known_error": "In our tests on 14 insulators without moments, half of 62 measured slopes, all under 10 cm⁻¹ per GPa, were met within 0.4, and nine in ten within 1.1."}, "notes": ["A Grüneisen parameter is −d ln ν/d ln V, and a slope is that times the frequency over the bulk modulus, both at zero pressure and 0 K.", "Under 50 cm⁻¹ neither a Grüneisen parameter nor a slope counts as a value, since a small error in the forces can change them much.", "In our tests, two codes' Grüneisen parameters differed by up to 0.15 for lines above 170 cm⁻¹, and mostly by up to 0.4 for those from 90 to 150, and none under 90 was compared. For a line near 90 cm⁻¹ that pressure softens fast, they were −5.9 and −4.4.", "Polar modes are taken at their transverse frequencies."], "caution": "The crystal's structure or ground state is in some doubt; see the notes after the results.", "structure": {"cell": {"a": 6.024, "c": 11.69}, "sites": [["Cd", "2a", 0, 0, 0], ["In", "4d", 0, 0.5, 0.25], ["Ge", "2b", 0, 0, 0.5], ["As", "8i", 0.235, 0.235, 0.3811]], "relaxed_in": "r²SCAN+rVV10", "starting_structure": "a calculated one from the Alexandria database"}, "values": {"highest_mode_slope_cm-1_per_GPa": 6.2, "highest_mode_gruneisen_parameter": 1.49, "least_gruneisen_parameter_of_modes_from_50_cm-1": -0.4, "modes": [{"frequency_cm-1": 48, "symmetry": "E", "allowed_in": "Raman and infrared", "gruneisen_parameter": null, "slope_cm-1_per_GPa": null, "kinetic_energy_and_motion": "Cd 36%, As 31%, In 31%"}, {"frequency_cm-1": 65, "symmetry": "B1", "allowed_in": "Raman", "gruneisen_parameter": -0.4, "slope_cm-1_per_GPa": -0.4, "kinetic_energy_and_motion": "In 76%, As 24%"}, {"frequency_cm-1": 70, "symmetry": "B2", "allowed_in": "Raman and infrared", "gruneisen_parameter": -0.1, "slope_cm-1_per_GPa": -0.1, "kinetic_energy_and_motion": "Cd 59%, As 21%, Ge 17%"}, {"frequency_cm-1": 85, "symmetry": "E", "allowed_in": "Raman and infrared", "gruneisen_parameter": -0.3, "slope_cm-1_per_GPa": -0.4, "kinetic_energy_and_motion": "In 48%, As 34%, Ge 17%"}, {"frequency_cm-1": 151, "symmetry": "E", "allowed_in": "Raman and infrared", "gruneisen_parameter": 1.4, "slope_cm-1_per_GPa": 3.5, "kinetic_energy_and_motion": "Cd 36%, In 34%, Ge 16%"}, {"frequency_cm-1": 181, "symmetry": "B2", "allowed_in": "Raman and infrared", "gruneisen_parameter": 0.99, "slope_cm-1_per_GPa": 2.9, "kinetic_energy_and_motion": "In 43%, Ge 24%, As 19%"}, {"frequency_cm-1": 183, "symmetry": "A1", "allowed_in": "Raman", "gruneisen_parameter": 1.25, "slope_cm-1_per_GPa": 3.7, "kinetic_energy_and_motion": "As 100%"}, {"frequency_cm-1": 187, "symmetry": "A2", "allowed_in": "neither Raman nor infrared", "gruneisen_parameter": 1.32, "slope_cm-1_per_GPa": 4.0, "kinetic_energy_and_motion": "As 100%"}, {"frequency_cm-1": 202, "symmetry": "B2", "allowed_in": "Raman and infrared", "gruneisen_parameter": 1.29, "slope_cm-1_per_GPa": 4.2, "kinetic_energy_and_motion": "As 68%, In 21%"}, {"frequency_cm-1": 205, "symmetry": "A1", "allowed_in": "Raman", "gruneisen_parameter": 1.4, "slope_cm-1_per_GPa": 4.7, "kinetic_energy_and_motion": "As 100%"}, {"frequency_cm-1": 205, "symmetry": "E", "allowed_in": "Raman and infrared", "gruneisen_parameter": 1.57, "slope_cm-1_per_GPa": 5.2, "kinetic_energy_and_motion": "As 65%, In 23%"}, {"frequency_cm-1": 221, "symmetry": "E", "allowed_in": "Raman and infrared", "gruneisen_parameter": 1.4, "slope_cm-1_per_GPa": 5.0, "kinetic_energy_and_motion": "As 67%, In 33%"}, {"frequency_cm-1": 236, "symmetry": "B1", "allowed_in": "Raman", "gruneisen_parameter": 1.43, "slope_cm-1_per_GPa": 5.5, "kinetic_energy_and_motion": "As 76%, In 24%"}, {"frequency_cm-1": 258, "symmetry": "E", "allowed_in": "Raman and infrared", "gruneisen_parameter": 1.52, "slope_cm-1_per_GPa": 6.3, "kinetic_energy_and_motion": "Ge 52%, As 47%; stretches Ge–As"}, {"frequency_cm-1": 258, "symmetry": "B2", "allowed_in": "Raman and infrared", "gruneisen_parameter": 1.49, "slope_cm-1_per_GPa": 6.2, "kinetic_energy_and_motion": "As 50%, Ge 49%; stretches Ge–As"}], "bulk_modulus_GPa": 62, "percent_change_of_axes_for_1_percent_of_volume": {"a": 0.32, "c": 0.36}}, "ground_state": {"method": "r²SCAN+rVV10", "program": "dft", "energy_above_hull_meV_per_atom": 6, "magnetic_order": "none"}, "notes_on_the_results": {"notes": ["A separate calculation of its harmonic spectrum, by frozen waves, found no imaginary mode at its own wavevectors.", "The remaining notes are on the crystal's structure and ground state.", "In r²SCAN+rVV10, a gap as narrow as this crystal's is often half the real one, or less."]}, "run_times": {"this_property": ["r²SCAN+rVV10 relaxation in a fixed cell, 7 runs (8 atoms, 200 k-points): from 6 s (1 step) to 12 s (3 steps) on 16 vCPUs (AMD EPYC), summing to 60 s.", "r²SCAN+rVV10 finite-difference Γ-point phonons with their ground state, 4 runs (8 atoms): from 2.1 min (200 k-points) to 4.0 min (800 k-points) on 16 vCPUs (AMD EPYC), summing to 13 min.", "Together these used 3.7 vCPU-hours."]}}